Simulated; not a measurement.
{"formula": "LaAuZnP2", "space_group": "P3m1", "property": "second-order optical susceptibility", "method": {"name": "r²SCAN perturbation theory to third order, for the electrons at low frequency with the ions held", "program": "The DFT code, with our own scripts for the figures over directions", "known_error": "The error of these figures isn't known, since our tests against measurement counted no such run."}, "notes": ["The response has local fields but no excitons, and keeps r²SCAN's own gap, which is about 0.1 eV on its k-mesh, though a mesh can miss the band edges.", "A direction in square brackets is a lattice vector's.", "The values leave out spin–orbit coupling.", "The remaining notes are on the crystal's structure and ground state.", "The ground state's two gaps alone don't show whether spin–orbit coupling has inverted the bands."], "caution": "Some of these results are doubtful; see the notes after them.", "values": {"powder_d_pm_per_V": null, "largest_d_with_pump_and_harmonic_polarised_alike_pm_per_V": null}, "structure": {"cell": {"a": 4.189, "c": 6.857}, "sites": [["La", "1a", 0, 0, 0], ["Au", "1b", "1/3", "2/3", 0.3318], ["Zn", "1c", "2/3", "1/3", 0.6159], ["P", "1b", "1/3", "2/3", 0.7302], ["P", "1c", "2/3", "1/3", 0.2534]], "relaxed_in": "r²SCAN", "starting_structure": "a calculated one, made by putting other elements into a structure from the Materials Project or the Crystallography Open Database and relaxing it with the learned potential PET-OMat"}, "ground_state": {"method": "r²SCAN", "program": "dft", "energy_above_hull_meV_per_atom": 36, "magnetic_order": "none"}, "notes_on_the_results": {"notes": ["This run failed a check, so its figures are only in these notes, as calculated, and aren't given as values. In r²SCAN the gap is only 0.09 eV, under our limit of 0.3 eV, below which a response of third order may be far off. In r²SCAN the least direct gap is only 0.13 eV, under our limit of 0.7 eV, below which a response of third order depends strongly on the gap, and may not be converged.", "d = χ⁽²⁾/2 in pm/V, with x along a and z along c: d₂₂ = +6939, d₃₃ = +1647, d₃₁ = +72.7, and symmetry gives the rest.", "Kurtz and Perry's root mean square over orientations, as for a powder, is 4843 pm/V. With the pump and its harmonic polarised alike, d reaches 6940 pm/V, along [1 −1 0].", "The electrons' refractive index at low frequency is 5.192 for light polarised across c and 4.277 along it. Miller's ratio, the powder's d over the cube of the mean susceptibility of 23.1, is 0.394 pm/V. The run bounds its own numerical error at 1.67 pm/V in an entry of d.", "The remaining notes are on the crystal's structure and ground state.", "In r²SCAN, a gap as narrow as this crystal's is often half the real one, or less."]}, "run_times": {"this_property": ["r²SCAN DFPT Raman tensors and χ⁽²⁾ with their ground state (5 atoms, 144 k-points, 7,488-point k-mesh for the density and further k-points of its own for the field's response): 27 min on 16 vCPUs (AMD EPYC)."]}}